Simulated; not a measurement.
{"formula": "C5H5BBrF4N", "space_group": "C2/c", "property": "relaxed structure and formation energy", "method": {"name": "r²SCAN+rVV10", "program": "dft", "known_error": "On molecular and organic crystals with hydrogen in our tests, none with a Hubbard U, it put 14 formation energies 0.1 eV per atom below their measured enthalpies, and made volumes 5% too small, on average. Its competing phases and elements may have used any of our builds. Put on one zero, their energies agreed within 0.13 meV per atom in nine of ten, but about one magnetic run in fifty ended in another state."}, "notes": ["The hull is built from a list of measured and predicted phases of these elements, in the same method. Most of those were relaxed by a learned potential and then loosely by DFT, which in a few left the potential's cell as it was.", "The formation energy leaves out zero-point energy, which matters with so much hydrogen, and in our tests those of compounds rich in N–H bonds lay 0.06 to 0.19 eV per atom below their measured enthalpies.", "The cohesive energy is relative to free atoms, and not to free molecules.", "An organic compound can lie far above the hull and still keep, since its bonds change only over high barriers.", "The groups are judged by their atoms' distances, and leave out bonds to metals.", "A label such as C1 counts that element's sites, in the structure's order.", "Our list of phases has no other structure of this formula, so none was compared.", "In a crystal of molecules, the gap in r²SCAN+rVV10 was typically 35 to 45% narrower than by G₀W₀ in our tests."], "structure": {"cell": {"a": 5.141, "b": 22.645, "c": 7.176, "beta": 110.1}, "sites": [["C", "4e", 0, 0.1875, 0.25], ["C", "8f", 0.1316, 0.0964, 0.1446], ["C", "8f", 0.1347, 0.1572, 0.141], ["H", "4e", 0, 0.0232, 0.25], ["H", "8f", 0.2309, 0.0695, 0.0646], ["H", "8f", 0.2402, 0.1795, 0.0544], ["B", "4e", 0, 0.4311, 0.25], ["N", "4e", 0, 0.0683, 0.25], ["Br", "4e", 0, 0.2705, 0.25], ["F", "8f", 0.0008, 0.3954, 0.4091], ["F", "8f", 0.2372, 0.4672, 0.3081]], "relaxed_in": "r²SCAN+rVV10", "before_relaxation": {"source": "a measured one from the Crystallography Open Database", "space_group": "C2/c", "cell": {"a": 5.224, "b": 22.95, "c": 7.402, "beta": 107.64}, "sites": [["C", "4e", 0, 0.1854, 0.25], ["C", "8f", 0.1274, 0.0969, 0.146], ["C", "8f", 0.1317, 0.1561, 0.1441], ["H", "4e", 0, 0.0316, 0.25], ["H", "8f", 0.2141, 0.076, 0.0743], ["H", "8f", 0.2219, 0.1761, 0.0725], ["B", "4e", 0, 0.4341, 0.25], ["N", "4e", 0, 0.0691, 0.25], ["Br", "4e", 0, 0.2679, 0.25], ["F", "8f", 0.0056, 0.3985, 0.3999], ["F", "8f", 0.2267, 0.4671, 0.2968]]}}, "values": {"formation_energy_eV_per_atom": -0.981, "energy_above_hull_meV_per_atom": 174, "cohesive_energy_eV_per_atom": 4.88, "band_gap_eV": 3.93, "gap_is_direct": false, "least_direct_gap_eV": 4.01, "density_g_per_cm3": 2.08, "volume_Å3_per_atom": 11.54, "magnetic_order": "none", "covalent_groups_of_non_metals_per_formula_unit": {"C5H5BrN": 1, "BF4": 1}, "dimensions_of_bonding": 0, "is_polar": false, "nearest_neighbours_Å": {"H–N": 1.02, "C–H": 1.08, "C–C": 1.38, "B–F": 1.4, "C–Br": 1.88}, "neighbours": {"C1": "2 C at 1.39 Å (121° apart) and 1 Br at 1.88 Å", "C2": "1 H at 1.08 Å, 1 N at 1.34 Å and 1 C at 1.38 Å (N–C–C 120°)", "C3": "1 H at 1.08 Å and 2 C at 1.38 and 1.39 Å (C–C–C 118°)", "H1": "1 N at 1.02 Å, facing 2 F at 2.00 Å (N–H···F 129°)", "H2 and H3": "1 C at 1.08 Å", "B": "4 F (2 at 1.40 and 2 at 1.41 Å)", "N": "1 H at 1.02 Å and 2 C at 1.34 Å (C–N–C 123°)", "Br": "1 C at 1.88 Å", "F1 and F2": "1 B at 1.40 to 1.41 Å"}, "lowest_mixture_of_other_formulas": [{"formula": "NH4BF4", "space_group": "Pnma", "share_of_atoms": 0.588, "formation_energy_eV_per_atom": -1.911, "structure_is_from": "the Materials Project"}, {"formula": "C", "share_of_atoms": 0.294}, {"formula": "HBr", "space_group": "Cmc2_1", "share_of_atoms": 0.118, "formation_energy_eV_per_atom": -0.264, "structure_is_from": "the Materials Project"}], "energy_above_that_mixture_meV_per_atom": 174}, "measured": ["Measured at 273 K: a = 5.224 Å, b = 22.950 Å, c = 7.402 Å and β = 107.64° (Awwadi et al., CrystEngComm, 2012; COD 7208675). The relaxed volume is 7.2% smaller. In the measured cell, the relaxed fractional coordinates put every atom but H within 0.11 Å of its measured place, and every H within 0.21 Å. A measured place of H is often rough, above all where it was found with X-rays, which hardly see H and put it too near the atom that it is bonded to. One B atom's 4 nearest F in the measured crystal lie at a mean of 1.37 Å, and in the relaxed one the same atoms lie at a mean of 1.40 Å. Either the calculation or the measurement may be at fault, since published coordinates are often much less sure than the cell.", "Measured: volume 12.44 Å³/atom (273 K, diffraction)."], "notes_on_the_results": {"notes": ["DFT reaches this structure both by itself and after a learned potential has taken the relaxation's first steps. No distortion of lower symmetry was looked for, except any that an order of spins or orbitals brings, so the crystal may be unstable against one.", "Its volume ends 7% smaller than in the measured structure from which it began. The calculation leaves out thermal and zero-point expansion.", "The strongest bonds, judged by their lengths, form separate C₅H₅NBr and BF₄ groups, and the shortest contact between those is H–F at 2.00 Å. Between atoms other than H it is N–F at 2.76 Å.", "The formation energy is relative to graphite, H₂ molecules, α-rhombohedral B, N₂ molecules, solid Br₂ and F₂ molecules.", "The relaxed crystal is itself among the listed phases, and the Materials Project or the COD lists a sample in its space group.", "No moments survive from a start with parallel spins.", "The band gap is indirect, from Γ to the zone-boundary point k = (0.5, 0.5, −0.5). The least direct gap lies at the zone-boundary point k = (0.5, 0.5, −0.5). Here k is in the reciprocal axes of the conventional cell."]}, "run_times": {"relaxation_and_ground_state": ["The learned potential PET-MAD, first guess at the structure, which DFT may not use (34 atoms): 22 s on 4 vCPUs (AMD EPYC).", "r²SCAN+rVV10 single point, 2 runs (34 atoms, 36 k-points, spin-polarised): 8 to 11 s each on 16 vCPUs (AMD EPYC).", "r²SCAN+rVV10 relaxation, 4 runs (34 atoms): from 5 s (15 k-points, 3 steps) to 19 s (36 k-points, 11 steps) on 16 vCPUs, summing to 50 s.", "r²SCAN+rVV10 single point with band energies, 3 runs (34 atoms, 30 k-points): from 10 s (bands at 40 k-points) to 15 s (bands at 87 k-points) on 16 vCPUs, summing to 38 s.", "Together these used 30 vCPU-minutes."]}}